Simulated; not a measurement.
{"material": "amorphous Al₇₂Ta₂₈ oxide", "nominal_atomic_percent": {"Al": 25.9, "O": 64.03, "Ta": 10.07}, "how_its_cells_were_made": "The learned potential PET-MAD-S 1.6 cooled 6 melts of about 100 atoms (starting temperature 3800 to 4300 K) at 83 to 95 K/ps, with its pressure corrected to DFT's, to 45% of their starting temperature, and then to 300 K in a few ps. VASP, in r²SCAN+rVV10 without spin, then relaxed each glass's atoms and volume at 0 K. Springs kept the hot anions from pairing. So fast a quench leaves more disorder than a real glass has, and the composition may really crystallise or unmix.", "cell": "Number 4 of 6. One cell's values scatter about the glass's.", "atoms_in_the_cell": {"Al": 26, "O": 64, "Ta": 10}, "structure": {"method": "A learned potential's quench, last relaxed in r²SCAN+rVV10 by our DFT code.", "cubic_cell_side_angstrom": 10.574, "positions_angstrom": {"Al": [[2.66, 6.24, 0.58], [6.76, 7.47, 9.63], [5.31, 6.6, 5.9], [0.14, 5.95, 8.59], [3.66, 9.16, 10.33], [7.69, 1.73, 6.22], [4.09, 10.44, 2.94], [4.47, 2.43, 3.65], [9.52, 3.27, 4.64], [0.79, 5.23, 5.7], [4.57, 2.7, 6.95], [1.4, 3.11, 2.71], [6.36, 4.24, 4.68], [10.0, 0.22, 6.37], [7.42, 3.52, 2.25], [8.02, 6.7, 3.29], [1.82, 0.26, 4.31], [8.03, 2.93, 10.33], [5.4, 1.44, 0.56], [10.36, 0.62, 0.01], [8.74, 6.0, 0.52], [0.26, 6.07, 3.11], [2.14, 8.32, 2.45], [0.36, 3.5, 10.27], [10.23, 8.23, 4.81], [1.31, 2.7, 7.07]], "O": [[7.91, 3.44, 5.69], [7.07, 0.06, 5.78], [5.9, 3.44, 3.11], [4.98, 5.67, 4.38], [2.37, 9.99, 2.81], [3.6, 7.47, 3.07], [6.47, 7.61, 3.08], [10.31, 5.14, 10.11], [6.97, 2.24, 0.94], [4.28, 2.77, 0.03], [2.61, 5.57, 9.59], [3.39, 1.54, 7.97], [10.29, 6.37, 4.94], [1.72, 5.78, 2.01], [1.29, 5.54, 7.35], [4.8, 1.28, 2.24], [9.36, 6.46, 2.11], [8.65, 7.28, 9.84], [9.86, 8.97, 6.64], [10.56, 10.08, 4.55], [9.7, 10.02, 9.51], [7.86, 3.41, 8.68], [4.73, 4.06, 8.09], [5.08, 3.03, 5.29], [1.53, 3.03, 0.91], [7.33, 8.8, 8.45], [8.54, 0.72, 7.54], [5.08, 7.99, 10.12], [6.66, 6.01, 8.67], [0.17, 4.24, 3.47], [9.28, 1.48, 5.27], [9.23, 5.82, 7.58], [2.8, 3.58, 6.63], [6.33, 0.58, 9.72], [8.76, 2.54, 3.08], [0.4, 7.64, 8.83], [1.01, 0.95, 6.88], [6.9, 6.81, 0.77], [4.89, 10.02, 7.34], [8.14, 4.37, 0.81], [2.35, 9.62, 5.68], [4.24, 5.82, 1.37], [9.68, 2.26, 10.34], [4.66, 9.3, 1.55], [7.86, 10.36, 3.29], [6.46, 5.31, 6.15], [8.53, 8.05, 4.32], [7.69, 5.0, 3.59], [0.72, 7.85, 3.32], [6.29, 7.98, 5.92], [3.41, 1.12, 4.34], [2.19, 5.65, 4.71], [1.38, 3.08, 8.85], [10.01, 0.15, 1.61], [1.46, 0.64, 10.25], [0.83, 1.66, 3.56], [3.09, 3.58, 3.12], [3.96, 6.57, 6.98], [2.76, 9.16, 8.71], [6.17, 1.84, 7.26], [3.93, 0.36, 10.4], [5.11, 9.65, 4.09], [0.15, 3.59, 6.0], [2.52, 8.02, 0.69]], "Ta": [[5.26, 7.5, 1.6], [7.62, 4.9, 7.6], [6.6, 0.04, 8.01], [2.81, 1.9, 9.92], [3.01, 10.25, 7.29], [6.78, 9.2, 4.58], [9.45, 0.69, 3.26], [9.41, 8.55, 8.54], [3.23, 5.13, 7.86], [3.41, 5.52, 3.36]]}}, "density": {"method": "The volume that VASP's r²SCAN+rVV10 gave after the learned potential's quench.", "known_error": "It was 4% from the measured density (root mean square) in 45 oxide glasses and dense films.", "g_per_cm3": 4.96}, "thermal_conductivity": {"method": "Calculated by the harmonic theory of Allen and Feldman, in r²SCAN+rVV10 without spin, by our plane-wave PAW DFT code. That relaxed the cell's atoms again at its volume, to 0.003 eV/Å, and found its force constants by perturbation theory, at 500 eV and Γ. They were interpolated to 4×4×4 wavevectors, with the long-ranged forces of the Born charges. A mode's diffusivity sums its couplings to the others by the heat flux, and we gave that sum's delta function a Gaussian's standard deviation of 1.4 meV, which is four spacings of the lower half of the modes. The modes have Bose–Einstein statistics, and the structure is frozen at every temperature. Anharmonicity, the long free paths of sound waves, any electrons' heat and a film's interfaces are left out.", "known_error": "It usually reads low, and it failed its check on films. For about 55 bulk oxide glasses at room temperature, it gave a median 0.8 of the measured value, and 0.65 to 1.1 for eight in ten. About a quarter of those were measured as diffusivities, which we multiplied by our own heat capacities. For 19 oxide and nitride films the median was 0.8 too, but that range was 0.5 to 1.6, and it predicted the changes between one laboratory's films no better than assuming none. In–Zn and In–Ga–Zn oxides read 0.45 to 0.75, and no oxide of Hf or Zr could be checked. Other temperatures are nearly unchecked, and the cold values can be much lower still, as Si₃N₄'s was at 100 K.", "at_300_k_w_per_m_k": 0.964, "along_x_y_and_z_at_300_k_w_per_m_k": [0.999, 0.953, 0.939], "by_temperature_w_per_m_k": {"100 K": 0.392, "150 K": 0.599, "200 K": 0.757, "250 K": 0.876, "300 K": 0.964, "400 K": 1.08, "500 K": 1.15, "600 K": 1.19}}, "dielectric_response": {"method": "Perturbation theory in r²SCAN+rVV10 by our DFT code, on a shifted 2×2×2 mesh, with the ions' part from the harmonic modes at Γ. One soft mode can dominate that part in a cell.", "known_error": "These weren't themselves checked against measurements. In 356 oxide cells both constants were a median 2% above those of a method in VASP, whose static constant erred by about 25% against measured oxides. That one was 1.6 to 1.8 times too high for five of nine films with much La or Zr, and only 0.4 to 0.6 of the four highest measured constants, those of Nb₂O₅, SrTa₂O₆, LaLuO₃ and a bismuth borate.", "electronic_dielectric_constant": 3.24, "static_dielectric_constant": 10.7, "mean_born_charges_e": {"Al": 2.96, "O": -1.99, "Ta": 5.03}}, "run_times": ["r²SCAN+rVV10 relaxation, perturbation theory with a field and Allen–Feldman sums in our DFT code (100 atoms): 424 s on 16 vCPUs (AMD EPYC)."]}